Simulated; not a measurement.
{"step": "Ti(NH2)F3* + H* → Ti(NH2)F2* + HF*", "face": "TiN(100)", "about": "Part of a network of reactions for the thermal atomic layer deposition of TiN on itself. The slab was cut from the crystal at rev-vdW-DF2's lattice (a = 4.230 Å), and is 6.4 Å thick, with its lowest 50% of atoms held and N and Ti outermost. In rev-vdW-DF2 it had the lowest surface energy of 6 endings with the film's own formula, of 6 low-index faces that aren't polar, each in its smallest cell. In rev-vdW-DF2's tests of this slab with Cl, CO and an adatom, a finer k-mesh than the energies' moved an energy of adsorption by up to 0.03 eV (1.4%), a wider cell (where the site was the same) by 0.010 eV (0.5%), and more held layers by 0.12 eV (6.2%), where the percentages are of those energies' mean size. Its low work function can bring the program's warning of density in the vacuum, but 7.5 Å more vacuum moved the energies of NH₃, NH₂ and Br by under 0.001 eV (0.1% of their binding). Vibrations are taken on a rigid slab, so by the reduced mass the stretch of a bond to one of its N, other than H's, can be a quarter or more too low.", "method": "Plane-wave PAW DFT in our DFT code. rev-vdW-DF2 made the structures and vibrations, from starts that learned potentials proposed, and r²SCAN+rVV10, optB88-vdW and RPBE are single points on those structures. optB88-vdW is close kin to rev-vdW-DF2, so their agreement shows little, and RPBE has no dispersion, so it binds large fragments too weakly. A star marks what is adsorbed. Each fragment is alone in its cell on a clean face, where a film that grows is crowded and rough. Energies are electronic, with no zero-point energy unless they say so. The slab is Ti48N48, with its lowest 48 atoms held, in a cell of 1.07 nm² by 22.5 Å, with a dipole correction. Its k-mesh is 2×2 shifted for structures and 3×3 for energies, which are extrapolated from a Gaussian smearing of 0.2 eV. Each energy had a search for lower electronic states. rev-vdW-DF2's also tested for a magnet, and the other methods have spin only where it found one. Wavenumbers are with the slab held still, so by the reduced mass the stretch of a bond to one of its atoms is too low, by up to about half where that atom is much the lighter. Reactants and products are each at their lowest found, and apart, from runs that aren't among those timed here. Atoms count as bonded within 1.22 times the sum of their covalent radii plus 0.1 Å, and hollows of different stacking aren't told apart.", "search": "The learned potential PET-MAD began 18 scans and 40 guesses with the bonds half made, and refined the lowest, which it also tried at 24 other places. Another learned potential climbed from 32 copies of the lowest tops. DFT tried 2 of the lowest paths, and a lower one may exist. Moves between sites and conformers are taken to be faster than the step. One calculator jumped between all these structures, which is the likely cause of any warning on its trajectory's energy.", "known_errors": ["Against 15 barriers of small molecules on Ru, Rh, Ir and NiAl, derived from measurements (three are those of functionals that match molecular beams, one of them RPBE), the mean absolute error was 0.41 eV (46% of the mean size) in rev-vdW-DF2, 0.50 (55%) in r²SCAN+rVV10, 0.35 (39%) in optB88-vdW and 0.16 (18%) in RPBE. On average rev-vdW-DF2 put the 7 from the gas 0.56 eV (77%) too low, the 5 splittings on the surface 0.29 eV (31%) too low and the 3 recombinations 0.28 eV (22%) too high. In rev-vdW-DF2, 29 differences between them of over 0.2 eV (0.87 on average) were 58% off, and 86% had the right sign. So rev-vdW-DF2 missed our pass mark (0.2 eV and 25%, with differences under 50% off and 85% right in sign). RPBE met it. Trends between faces are barely tested. No measured case had a halogen, a precursor or a large ligand, or was on Mo or a silicide.", "In all 26 whole reactions that were checked against tabulated enthalpies (of metal halides, carbonyls and RuO₄), all four methods put the way from the gaseous precursor to the film too far uphill, by a mean 1.6 to 1.9 eV a molecule (47% to 57% of the mean size). Their spread doesn't show this error, and how it's shared among the steps is unknown.", "A random 162 steps were searched again on PET-MAD alone, about three times as hard and from another seed. In rev-vdW-DF2 its top was over 0.1 eV lower (about 14% of a typical barrier) in 24, and that much higher in 11. Only 10 of the lower ones were converged saddles that lead to the products, and those were at most 0.5 eV lower.", "As a test of the program alone, VASP made r²SCAN+rVV10 single points on the same structures for 1099 steps of smaller fragments without spin. Its barriers differed from our DFT code's by a mean 0.004 eV (0.6% of their mean size), and by at most 0.03."], "outcome": "The top is a saddle that was converged on DFT's forces, with a negative curvature along its mode. DFT relaxations from its two sides gave the structures before and after it. Those could stop at 0.05 eV/Å, so either may be a shelf and no true minimum.", "top_above_the_reactants_eV": {"rev-vdW-DF2": 2.18, "r²SCAN+rVV10": 2.62, "optB88-vdW": 2.34, "RPBE": 1.97, "range": "0.65 eV, 29% of their mean size (0.44 eV without RPBE)"}, "rates": {"about": "By transition-state theory, at kT/h over the highest in free energy of the top and the two sides, with no tunnelling, diffusion or count of equivalent paths. Where two fragments meet, a constant is per site, and is to be multiplied by both coverages. The adsorbate's atoms vibrate harmonically on a rigid slab, with imaginary modes and those under 50 cm⁻¹ raised to that, which understates the entropy of what is loosely bound.", "°C": [200, 300, 400], "forward": {"rev-vdW-DF2_zero_point_change_to_the_top_eV": 0.06, "rev-vdW-DF2_prefactor_over_the_top_at_300_°C_per_s": "5.9e+13", "log10_rate_constant_per_s": {"rev-vdW-DF2": [-10.2, -6.0, -3.0], "r²SCAN+rVV10": [-14.8, -9.8, -6.3], "optB88-vdW": [-11.9, -7.4, -4.2], "RPBE": [-7.9, -4.1, -1.4], "range": [6.9, 5.7, 4.9], "range_without_RPBE": [4.6, 3.8, 3.3]}}}, "in_rev-vdW-DF2": {"apart": {"Ti(NH2)F3*": "Ti to 1 N and 4 Ti; F to 1 Ti (×3); N to 1 Ti", "H*": "H to 1 Ti", "Ti(NH2)F2*": "Ti to 1 N and 4 Ti; F to 1 Ti (×2); N to 1 Ti"}, "along_the_path": {"before": {"eV_against_the_top_on_the_structures_mesh": -1.72, "parting_Ti1–F2_Å": 1.96, "forming_F2–H8_Å": 2.41, "bonded": "Ti to 1 N and 4 Ti; F to 1 Ti (×3); N to 1 Ti; H to 1 N"}, "top": {"eV_against_the_top_on_the_structures_mesh": 0.0, "parting_Ti1–F2_Å": 4.37, "forming_F2–H8_Å": 0.99, "bonded": "Ti to 1 N and 4 Ti; F to 1 Ti (×2); N to 1 Ti"}, "after": {"eV_against_the_top_on_the_structures_mesh": -0.04, "parting_Ti1–F2_Å": 4.84, "forming_F2–H8_Å": 1.02, "bonded": "Ti to 1 N and 4 Ti; F to 1 Ti (×3); N to 1 Ti"}}, "at_the_top": {"bonds_to_the_slab_Å": {"Ti1–N(s)": [1.93], "Ti1–Ti(s)": [2.66, 2.94, 2.98, 3.33], "F3–Ti(s)": [2.21], "F4–Ti(s)": [2.26], "N5–Ti(s)": [2.26]}, "own_bonds_Å": {"Ti1–F3": 1.88, "Ti1–F4": 1.9, "Ti1–N5": 2.03, "N5–H6": 1.02, "N5–H7": 1.03, "F2–H8": 0.99}, "bader_charge_e": -0.33, "bader_charges_e": {"Ti1": 1.81, "F2": -0.77, "F3": -0.71, "F4": -0.74, "N5": -1.28, "H6": 0.37, "H7": 0.35, "H8": 0.65}, "work_function_eV": {"clean": 3.17, "with_it": 3.56}, "d_band_centre_of_the_bonded_atoms_when_clean_eV": 0.79, "largest_move_of_a_slab_atom_Å": 0.15, "wavenumbers_cm-1": "45i 66 96 117 131 139 165 182 190 215 276 328 495 507 555 571 619 651 830 874 1480 2735 3350 3440", "structure_Å": "Ti1 0.00 0.00 1.90; F2 -0.02 -4.34 2.47; F3 -0.46 1.81 2.14; F4 1.87 -0.15 2.16; N5 -1.79 -0.91 2.22; H6 -1.83 -1.90 2.50; H7 -2.46 -0.39 2.79; H8 0.46 -4.47 1.61; Ti(s) -2.11 -0.85 -0.02; Ti(s) -0.41 1.75 -0.07; Ti(s) 2.19 0.01 -0.07; Ti(s) 0.46 -2.57 -0.17; N(s) 0.04 -0.42 0.02"}}, "notes": ["HF* has no energy, as it relaxed to F* + H*."], "doubts": ["Some of these results are doubtful; see the notes after them."], "notes_on_the_results": {"doubts": ["No minimum was found for HF on this face, so the barrier leaves out the products. With HF as a gas they lie 2.67 eV above the reactants in rev-vdW-DF2, and 0.49 eV above this top, so freeing it takes at least that much more."]}, "run_times": ["a search for a fragment's poses with the learned potential PET-MAD (103 atoms): 582 s on 16 vCPUs (AMD EPYC).", "a search for a step's saddles with the learned potential PET-MAD (104 atoms): 925 s on 16 vCPUs (AMD EPYC).", "rev-vdW-DF2 search for a saddle and its ends in our DFT code, with the learned potential PET-MAD choosing the steps (104 atoms): 1,074 s on 16 vCPUs (AMD EPYC).", "rev-vdW-DF2 relaxation of a slab in our DFT code (96 atoms): 72 s on 16 vCPUs (Intel Xeon).", "rev-vdW-DF2 single point on a slab in our DFT code, with a search for lower electronic states, 3 runs (96 to 104 atoms): 50 to 482 s each on 16 vCPUs (AMD EPYC, Intel Xeon).", "r²SCAN+rVV10 single point on a slab in our DFT code, with a search for lower electronic states, 2 runs (96 to 104 atoms): 131 to 174 s each on 16 vCPUs (AMD EPYC).", "optB88-vdW single point on a slab in our DFT code, with a search for lower electronic states, 2 runs (96 to 104 atoms): 54 to 105 s each on 16 vCPUs (AMD EPYC, Intel Xeon).", "RPBE single point on a slab in our DFT code, with a search for lower electronic states, 2 runs (96 to 104 atoms): 47 to 124 s each on 16 vCPUs (Intel Xeon).", "searches for saddles and their ends with a learned potential, and not DFT (104 atoms): 36 s on one shared H100.", "rev-vdW-DF2 force constants of an adsorbate by finite differences in our DFT code, 2 runs (104 atoms): 647 to 691 s each on 16 vCPUs (Intel Xeon)."]}